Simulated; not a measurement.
{"title": "Cl₂ breaking its Cl–Cl bond, on bare RuAl(110)", "sort": "an etchant's dissociation", "process": "chemical etching, by neutral molecules or atoms in a vacuum, with no ions, light or solvent", "equation": "the surface + Cl₂(g) → 2 Cl (each on 1 Al and 2 Ru)", "notation": "A star marks an atom that is bound to the rest of the solid, a dot a dangling bond, and (g) one molecule or atom in the gas.", "surface": "bare RuAl(110).", "molecules": ["Cl₂, chlorine"], "series": [{"series": "A molecule breaks one of its bonds on a bare surface (the surface: bare RuAl(110))", "what_changes": "the etchant", "here": "Cl₂"}, {"series": "A molecule breaks one of its bonds on a bare surface (the etchant: Cl₂)", "what_changes": "the surface and its site", "here": "bare RuAl(110)"}], "method": {"slab": "The slab was cut from the bulk crystal, with 4 atomic layers. The lowest 2 are held at the bulk's places. For this record DFT relaxed all but the 32 held atoms of the slab's 64 (Al₃₂Ru₃₂), in a periodic cell of 11.91 by 10.31 Å at 125° (1.00 nm²) that is 25 Å high.", "dft": "Plane-wave PAW DFT, with a cutoff of 510 eV (around which the plane waves fade out), a 3×3 mesh of k-points centred on Γ, Gaussian smearing of 0.2 eV and a dipole correction. Each gas is one molecule in a box, at the same cutoff. Structures were converged on r²SCAN+rVV10's own forces, to 0.03 eV/Å unless a doubt says otherwise, by our optimiser, in which a learned potential only chooses the next point. Each energy is then a single point with a search for lower electronic states, magnetic ones included. The values in rev-vdW-DF2 and RPBE are such single points on r²SCAN+rVV10's structures, and not those methods' own minima or saddles. RPBE has no dispersion term, so can put a state that dispersion binds, as it does a large adsorbed molecule, far too high.", "search": "Paths were searched with the potential PET-MAD (PET-MAD-S 1.6, learned from r²SCAN without spin), with D3(BJ) added. From 6 choices of reacting atoms it relaxed 80 poses with the bonds half made, tried to climb from 16 of them to saddles, and drove the bonds from 10 other starts, and found 10 paths, repeats included. The choices were of these sorts: with only Cl drawn to Ru; with only Cl drawn to Al; with Cl drawn to Ru and Cl to Ru; with Cl drawn to Ru and Cl to Al; with Cl drawn to Al and Cl to Ru; with Cl drawn to Al and Cl to Al. One of the lowest paths was then tried in DFT. A lower path, or another reaction altogether, may exist. Any barrier between the gas and the path's start wasn't searched for in DFT. Beside those counts, a second search from 40 new starts, with another learned potential, offered DFT no further path. The lowest product was sought from poses of the whole gas, and then by 402 relaxations in another learned potential, with the fragments set down at random sites or as in like cases' products. DFT relaxed 6 of the forms that those searches gave. The times that are listed leave out those searches' runs on the potentials.", "zero_point_terms": "They are harmonic, from the vibrations of 3 atoms at and around the reacting bonds, with all the others held.", "warnings": "The optimiser's points go through the program's interface for dynamics, which can warn of a trajectory's energy whenever the search jumps to an unrelated structure. A real change of electronic state at a given structure shows against its single point, and is then listed as a doubt."}, "known_errors": ["This sort of step hasn't been checked against measurements. Where 17 saddles from the same search were set against experiments, mostly for small molecules on silicon and metals, r²SCAN+rVV10's energy from the gas was off by 0.38 eV on average (70% of their mean size), and too low in 16. In a related check of 14 measured bonds of H, O, Cl and I atoms to metals, r²SCAN+rVV10 overbound by a mean 12% (28% in the four with a halogen), where RPBE erred by 5%.", "In a random 44 steps with a whole barrier, a harder search from another seed moved that by a mean 0.04 eV (3%), and lowered no highest saddle by over 0.05 eV, but in two it found only a barrier 0.3 or 0.5 eV (5 or 48%) higher. Of eight with a partial or stray path, it lowered one by 1.05 eV (75% of those barriers' mean). Of 11 with no barrier, it gave a saddle in one. ", "Energies are electronic ones, extrapolated to no smearing, with no zero-point, thermal or entropy terms and no spin–orbit coupling. They hold for this slab and coverage, and the slab's size wasn't varied for this case."], "doubts": ["Some of these results are doubtful; see the notes after them."], "reacting_bonds": {"mechanism_searched": "One Cl–Cl bond parts. The halves were drawn towards open atoms of the surface, but are free to end anywhere, or to part further.", "site_and_mechanism": "with only Cl drawn to Al", "bonds_to_break": ["Cl65–Cl66"], "pairs_that_the_search_drew_together": ["Al57–Cl65"]}, "outcome": "No barrier was found along this path. DFT followed it downhill to the reacted state. It starts 0.31 eV below the reactants apart, with the gas's nearest atom 3.7 Å from one of the surface's. The lowest product found is another form of 2 Cl (each on 1 Al and 2 Ru).", "values": [{"quantity": "barrier from the path's start to its end", "definition": "No saddle was found, in r²SCAN+rVV10. The other methods didn't test that.", "eV": {"r²SCAN+rVV10": 0.0}}, {"quantity": "reaction energy", "definition": "The energy of the path's end less that of the reactants apart. It's negative where the step releases energy. The product is the minimum in which this path ends, and may not be the lowest.", "eV": {"r²SCAN+rVV10": -4.87, "rev-vdW-DF2": -4.41, "RPBE": -3.5}, "agreement": "The slab's 2 methods with dispersion agree on the sign, and span 0.46 eV, or 9% of r²SCAN+rVV10's value. RPBE, without dispersion, has the same sign as r²SCAN+rVV10.", "zero_point_term_to_add_eV": {"r²SCAN+rVV10": 0.03}}, {"quantity": "reaction energy to the lowest product found", "definition": "The energy of the same bond's splitting, to the lowest product of a separate search over sites and conformers, which a learned potential proposed and DFT relaxed. No path to that product was calculated. This case's series take this value. In it Cl65 is bonded to Al57, Ru54 and Ru52; Cl66 is bonded to Al59, Ru51 and Ru53.", "eV": {"r²SCAN+rVV10": -5.12, "rev-vdW-DF2": -4.63, "RPBE": -3.71}, "agreement": "The slab's 2 methods with dispersion agree on the sign, and span 0.49 eV, or 10% of r²SCAN+rVV10's value. RPBE, without dispersion, has the same sign as r²SCAN+rVV10."}], "notes": ["In rev-vdW-DF2 the atoms' moments differ much from r²SCAN+rVV10's in the surface before the step and the path's end.", "In RPBE the atoms' moments differ much from r²SCAN+rVV10's in the surface before the step and the path's end."], "states": {"about": "All of these are r²SCAN+rVV10's, unless a key names another method. An atom's number is its place in the cell, and a bonded neighbour is any atom within about 1.3 times the sum of the covalent radii, which at a saddle can be a mere contact. Energies count from the surface before the step, with any arriving gas far away. Atoms' moments are Hirshfeld's. Where a molecule has no bound empty level, its LUMO is a state of its box. The dipole is the whole cell's, and is positive where its positive end is on top.", "in_order": [{"state": "the surface before the step", "is": "a minimum", "bonded_neighbours_Å": {"Al57": "Ru38 2.57, Ru36 2.57, Ru54 2.58, Ru52 2.58, Ru51 2.58, Ru49 2.58, Al44 2.96, Al41 2.97, Al59 2.98, Al63 2.98"}, "bader_charges_e": {"Al57": 1.72}, "moments_muB": {"cell": 0.06, "Al57": 0.01}, "work_function_eV": 4.83, "cell's_moment_by_method_muB": {"r²SCAN+rVV10": 0.1, "rev-vdW-DF2": 0.0, "RPBE": 0.0}, "dipole_e_Å": 0.0}, {"state": "the arriving gas", "is": "a molecule of Cl₂", "lengths_Å": {"Cl65–Cl66": 1.99}, "bonded_neighbours_Å": {"Cl65": "Cl66 1.99", "Cl66": "Cl65 1.99"}, "bader_charges_e": {"Cl65": 0.0, "Cl66": 0.0}, "homo_lumo_gap_eV": {"r²SCAN+rVV10": 3.47}}, {"state": "the path's start", "is": "no minimum, but the point from which DFT's free relaxation began, as the potential's search placed it", "energy_eV": -0.31, "lengths_Å": {"Cl65–Cl66": 2.03, "Al57–Cl65": 3.89}}, {"state": "the path's end", "is": "a minimum", "energy_eV": -4.87, "lengths_Å": {"Cl65–Cl66": 3.34, "Al57–Cl65": 4.0}, "bonded_neighbours_Å": {"Al57": "Cl66 2.46, Ru54 2.53, Ru52 2.54, Ru36 2.55, Ru38 2.55, Ru51 2.68, Ru49 2.70, Al44 2.92, Al59 2.97, Al63 2.98, Al41 3.00", "Cl65": "Ru55 2.43, Ru49 2.50, Al63 2.46", "Cl66": "Ru51 2.43, Ru49 2.50, Al57 2.46"}, "bader_charges_e": {"Al57": 1.95, "Cl65": -0.63, "Cl66": -0.63, "sum over the atoms from the gas": -1.27}, "moments_muB": {"cell": 0.57, "Al57": 0.01, "Cl65": -0.02, "Cl66": -0.02}, "work_function_eV": 4.92, "dipole_e_Å": -0.05, "other_bonds_since_the_reactants": "Ru49–Cl65, Ru49–Cl66, Ru51–Cl66, Ru55–Cl65, Al57–Cl66 and Al63–Cl65 formed"}]}, "structures": {"about": "Positions in Å of the reacting groups and the atoms that hold them, with the vacuum along +z. The minima and saddles are r²SCAN+rVV10's. The slab is periodic in its plane, so two bonded atoms may be printed a cell apart.", "the path's start": "Ru49 2.98 4.22 12.33; Ru51 5.96 4.21 12.29; Ru55 -0.01 4.21 12.30; Al57 4.47 6.32 12.29; Al63 1.49 6.31 12.30; Cl65 2.96 5.52 15.79; Cl66 4.08 5.30 17.47", "the path's end": "Ru49 2.98 4.16 12.54; Ru51 5.94 4.16 12.32; Ru55 0.01 4.16 12.32; Al57 4.47 6.40 12.28; Al63 1.49 6.40 12.28; Cl65 1.31 4.92 14.23; Cl66 4.64 4.92 14.23"}, "notes_on_the_results": {"doubts": ["In r²SCAN+rVV10 this slab is slightly lower with weak magnetic moments, which may be an artefact of the functional."]}, "run_times": ["search for the step's paths with the learned potential PET-MAD and D3(BJ) (66 atoms): 408 s on 16 vCPUs (AMD EPYC).", "starts for a second search with the learned potential PET-MAD and D3(BJ) (66 atoms): 221 s on 8 vCPUs (AMD EPYC).", "searches for saddles and their ends with a learned potential, and not DFT (66 atoms): 12 s on one shared H100.", "r²SCAN+rVV10 relaxation, with the learned potential PET-MAD choosing the steps, 7 runs (64 to 66 atoms): 105 to 3,286 s each on 16 vCPUs (AMD EPYC 9755, Intel Xeon 6975P-C, Intel Xeon Platinum 8375C, Intel Xeon Platinum 8488C).", "r²SCAN+rVV10 single point, with a search for lower electronic states, 9 runs (64 to 66 atoms): 974 to 2,563 s each on 16 vCPUs (AMD EPYC, AMD EPYC 9755, Intel Xeon, Intel Xeon 6975P-C, Intel Xeon Platinum 8488C).", "r²SCAN+rVV10 relaxation of a molecule in the DFT code, with the learned potential PET-MAD choosing the steps (2 atoms): 10 s on 8 vCPUs (AMD EPYC).", "r²SCAN+rVV10 single point of a molecule in the DFT code, with a search for lower electronic states (2 atoms): 13 s on 8 vCPUs (AMD EPYC).", "r²SCAN+rVV10 search for saddles and their ends in the DFT code, with the learned potential PET-MAD choosing the steps (66 atoms): 2,897 s on 16 vCPUs (Intel Xeon).", "rev-vdW-DF2 single point, with a search for lower electronic states, 3 runs (64 to 66 atoms): 454 to 596 s each on 16 vCPUs (Intel Xeon, Intel Xeon Platinum 8488C).", "RPBE single point, with a search for lower electronic states, 3 runs (64 to 66 atoms): 142 to 387 s each on 16 vCPUs (AMD EPYC, AMD EPYC 9755, Intel Xeon).", "rev-vdW-DF2 single point of a molecule in the DFT code, with a search for lower electronic states (2 atoms): 9 s on 8 vCPUs (AMD EPYC).", "RPBE single point of a molecule in the DFT code, with a search for lower electronic states (2 atoms): 5 s on 8 vCPUs (AMD EPYC).", "r²SCAN+rVV10 force constants by finite differences in the DFT code, 2 runs (64 to 66 atoms): 111 to 1,773 s each on 16 vCPUs (AMD EPYC).", "r²SCAN+rVV10 force constants by finite differences in the DFT code (2 atoms): 23 s on 8 vCPUs (AMD EPYC)."]}